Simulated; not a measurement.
{"formula": "Rb2HoYS4", "space_group": "P2/m", "property": "relaxed structure and formation energy", "method": {"name": "r²SCAN+rVV10", "program": "our DFT code"}, "notes": ["A learned potential took the relaxation's first steps, and DFT finished it. No distortion of lower symmetry was looked for, except any that an order of spins or orbitals brings, so the crystal may be unstable against one.", "The hull is built from a list of measured and predicted phases of these elements, in the same method. Most of those were relaxed by a learned potential and then loosely by DFT, which in a few left the potential's cell as it was.", "A label such as Rb1 counts that element's sites, in the structure's order.", "The formation energy is relative to bcc Rb, hcp Ho (taken without spin, though weak 5d moments would lower that metal by about 20 meV per atom in r²SCAN with 4f frozen), hcp Y (ferromagnetic in r²SCAN+rVV10, unlike the real metal; the moments lower that metal by about 40 meV per Y atom) and orthorhombic S₈.", "Our list of phases has no other structure of this formula, so none was compared.", "Ho is calculated as trivalent, with its 4f electrons held in the core, so their moment and levels are left out. Its PAW file is pslibrary's, regenerated with an added f projector that was set by agreement with VASP.", "Holding 4f in the core leaves false steps in formation energy from one lanthanide to the next. The energy above the hull mostly cancels these steps. A frozen 4f shell overstates the lanthanides' contraction. In our r²SCAN tests against measured cells, insulators' volumes were typically 2% too large with Pr or Nd and 1 to 2% too small with Dy to Tm, against 0.5% too large with Y, La or Lu.", "The gap in r²SCAN+rVV10 is usually too narrow, but the 4f levels that are left out, above all Pr's and Tb's, can really lie inside a wide gap, and make the real one narrower still."], "values": {"formation_energy_eV_per_atom": -2.182, "energy_above_hull_meV_per_atom": 0, "band_gap_eV": 2.63, "gap_is_direct": true, "least_direct_gap_eV": 2.63, "density_g_per_cm3": 4.29, "volume_Å3_per_atom": 26.77, "magnetic_order_without_4f_moments": "none", "dimensions_of_bonding": 3, "is_polar": false, "nearest_neighbours_Å": {"Ho–S": 2.75, "Y–S": 2.76, "Rb–S": 3.29}, "neighbours": {"Rb1": "6 S at 3.29 Å [RbS₆ octahedron, angles 75 to 105°]", "Rb2": "6 S at 3.30 Å [RbS₆ octahedron, angles 75 to 105°]", "Ho": "6 S at 2.75 Å [HoS₆ octahedron, angles 86 to 94°]", "Y": "6 S at 2.76 Å [YS₆ octahedron, angles 86 to 94°]", "S1": "2 Ho at 2.75 Å, 1 Y at 2.76 Å and 3 Rb (1 at 3.29 and 2 at 3.30 Å)", "S2": "1 Ho at 2.75 Å, 2 Y at 2.76 Å and 3 Rb (2 at 3.29 and 1 at 3.30 Å)"}, "lowest_mixture_of_other_formulas": [{"formula": "RbHoS2", "space_group": "R-3m", "share_of_atoms": 0.5, "formation_energy_eV_per_atom": -2.183, "structure_is_from": "the Materials Project"}, {"formula": "RbYS2", "space_group": "R-3m", "share_of_atoms": 0.5, "formation_energy_eV_per_atom": -2.182, "structure_is_from": "the Materials Project"}], "energy_above_that_mixture_meV_per_atom": 0}, "structure": {"cell": {"a": 6.983, "b": 4.031, "c": 7.955, "beta": 107.01}, "sites": [["Rb", "1a", 0, 0, 0], ["Rb", "1e", 0.5, 0.5, 0], ["Ho", "1f", 0, 0.5, 0.5], ["Y", "1g", 0.5, 0, 0.5], ["S", "2m", 0.2295, 0, 0.6931], ["S", "2n", 0.2673, 0.5, 0.3063]], "relaxed_in": "r²SCAN+rVV10", "before_relaxation": {"source": "a calculated one from the Alexandria database", "space_group": "P2/m", "cell": {"a": 7.056, "b": 4.073, "c": 8.037, "beta": 107.01}, "sites": [["Rb", "1a", 0, 0, 0], ["Rb", "1e", 0.5, 0.5, 0], ["Ho", "1f", 0, 0.5, 0.5], ["Y", "1g", 0.5, 0, 0.5], ["S", "2m", 0.2291, 0, 0.6914], ["S", "2n", 0.268, 0.5, 0.308]]}}, "notes_on_the_results": {"notes": ["Through its 6 S, Ho shares edges with 2 Ho and 4 Y. Through its 6 S, Y shares edges with 4 Ho and 2 Y. That count leaves out Rb.", "No moments survive from a start with parallel spins.", "The band gap is direct, at Γ. The conduction bands are as low at the zone-boundary point k = (0.5, 0.5, −0.5), to within 0.01 eV. Here k is in the reciprocal axes of the conventional cell."], "on_the_method": {"known_error": "On compounds with a large volume per atom in our tests, it missed measured formation enthalpies by 0.06 eV per atom and volumes by 1.7% on average. Its competing phases and elements may have used any of our builds. Put on one zero, their energies agreed within 0.13 meV per atom in nine of ten, but about one magnetic run in fifty ended in another state."}}, "run_times": {"relaxation_and_ground_state": ["The learned potential PET-OMat, first guess at the structure, which DFT may not use (8 atoms): 7 s on 4 vCPUs (AMD EPYC).", "Our DFT code, r²SCAN+rVV10 single point, 2 runs (8 atoms): 9 s (168 k-points) and 14 s (48 k-points, spin-polarised) on 4 vCPUs.", "Our DFT code, r²SCAN+rVV10 relaxation (8 atoms, 48 k-points, 4 steps): 13 s on 4 vCPUs (AMD EPYC).", "Our DFT code, r²SCAN+rVV10 single point with band energies (8 atoms, 48 k-points, bands at 111 k-points): 6 s on 16 vCPUs (Intel Xeon).", "Our DFT code, r²SCAN+rVV10 single point with band energies (8 atoms, 48 k-points, bands at 21 k-points): 8 s on 4 vCPUs (AMD EPYC).", "Together these used 5.0 vCPU-minutes."]}}